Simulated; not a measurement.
{"material": "amorphous Ta₃₁Ti₂₇Zr₂₇Y₁₅ oxide", "nominal_atomic_percent": {"O": 67.53, "Ta": 10.06, "Ti": 8.77, "Y": 4.87, "Zr": 8.77}, "how_its_cells_were_made": "The learned potential PET-MAD-S 1.6 cooled 6 melts of about 100 atoms (starting temperature 4000 to 4500 K) at 88 to 99 K/ps, with its pressure corrected to DFT's, to 45% of their starting temperature, and then to 300 K in a few ps. VASP, in r²SCAN+rVV10 without spin, then relaxed each glass's atoms and volume at 0 K. Springs kept the hot anions from pairing. So fast a quench leaves more disorder than a real glass has, and the composition may really crystallise or unmix.", "cell": "Number 2 of 6. One cell's values scatter about the glass's.", "atoms_in_the_cell": {"O": 66, "Ta": 10, "Ti": 8, "Y": 6, "Zr": 8}, "structure": {"method": "A learned potential's quench, last relaxed in r²SCAN+rVV10 by our DFT code.", "cubic_cell_side_angstrom": 10.742, "positions_angstrom": {"O": [[8.0, 5.32, 9.15], [7.87, 0.48, 9.15], [9.37, 1.75, 3.56], [5.93, 6.21, 3.42], [4.99, 8.31, 1.59], [4.8, 0.07, 4.53], [3.78, 9.05, 6.59], [1.35, 9.89, 8.87], [5.01, 4.89, 5.52], [10.31, 6.0, 0.14], [3.59, 6.19, 1.71], [8.12, 7.6, 6.42], [5.65, 8.12, 4.93], [1.73, 0.15, 4.18], [7.38, 2.18, 6.85], [2.18, 2.79, 4.91], [5.99, 10.26, 0.17], [9.09, 3.08, 8.82], [0.52, 9.83, 2.13], [3.5, 8.95, 3.4], [7.4, 4.61, 6.52], [5.63, 6.45, 7.43], [3.45, 1.35, 2.78], [3.01, 3.54, 0.56], [0.3, 3.53, 0.29], [6.57, 9.28, 7.55], [8.32, 5.99, 4.34], [2.58, 5.07, 6.47], [9.82, 8.97, 4.6], [1.42, 1.0, 0.24], [6.85, 9.81, 2.63], [9.57, 10.1, 7.29], [6.83, 3.38, 3.91], [5.36, 3.58, 7.73], [3.55, 1.23, 9.39], [6.51, 2.68, 9.79], [2.57, 0.87, 6.74], [0.63, 1.63, 8.57], [10.23, 7.01, 7.82], [5.59, 1.6, 1.49], [5.75, 4.4, 1.22], [3.91, 5.67, 9.35], [1.87, 7.4, 0.2], [8.48, 0.98, 1.13], [0.44, 7.05, 2.66], [10.6, 1.51, 5.91], [8.33, 7.19, 1.82], [0.62, 4.57, 8.71], [0.86, 2.14, 2.52], [3.02, 6.57, 4.33], [6.03, 7.3, 10.31], [8.51, 8.58, 10.28], [5.42, 0.63, 7.43], [10.64, 4.55, 5.8], [2.12, 6.99, 7.84], [0.43, 7.03, 5.53], [9.74, 4.18, 2.99], [2.98, 3.32, 8.18], [1.1, 9.28, 6.46], [3.17, 10.18, 1.15], [3.62, 8.93, 9.37], [7.27, 10.58, 5.53], [4.0, 3.93, 3.32], [1.36, 4.74, 3.6], [4.52, 2.29, 5.69], [8.55, 3.86, 0.68]], "Ta": [[9.83, 8.39, 6.43], [2.7, 10.52, 10.11], [4.5, 3.21, 1.68], [6.18, 3.29, 5.6], [4.34, 7.21, 3.15], [7.42, 3.65, 8.37], [5.45, 9.65, 5.98], [6.99, 1.07, 10.73], [0.61, 0.44, 7.18], [0.77, 5.66, 7.19]], "Ti": [[9.64, 4.56, 10.05], [1.67, 0.52, 2.16], [2.45, 8.69, 7.76], [3.15, 1.21, 4.67], [4.29, 5.18, 7.65], [4.01, 1.93, 7.55], [7.35, 0.33, 7.43], [2.92, 4.65, 4.63]], "Y": [[8.52, 10.55, 3.77], [7.4, 7.45, 8.65], [10.39, 8.07, 0.74], [7.55, 5.09, 2.35], [1.4, 8.65, 4.08], [1.47, 5.43, 1.34]], "Zr": [[10.26, 5.9, 4.06], [1.76, 2.84, 9.71], [6.66, 6.34, 5.45], [4.89, 10.37, 2.38], [9.73, 2.52, 1.66], [7.05, 8.41, 0.93], [0.17, 2.87, 4.44], [3.91, 7.22, 10.62]]}}, "density": {"method": "The volume that VASP's r²SCAN+rVV10 gave after the learned potential's quench.", "known_error": "It was 4% from the measured density (root mean square) in 45 oxide glasses and dense films.", "g_per_cm3": 6.04}, "thermal_conductivity": {"method": "Calculated by the harmonic theory of Allen and Feldman, in r²SCAN+rVV10 without spin, by our plane-wave PAW DFT code. That relaxed the cell's atoms again at its volume, to 0.003 eV/Å, and found its force constants by perturbation theory, at 500 eV and Γ. They were interpolated to 4×4×4 wavevectors, with the long-ranged forces of the Born charges. A mode's diffusivity sums its couplings to the others by the heat flux, and we gave that sum's delta function a Gaussian's standard deviation of 1.2 meV, which is four spacings of the lower half of the modes. The modes have Bose–Einstein statistics, and the structure is frozen at every temperature. Anharmonicity, the long free paths of sound waves, any electrons' heat and a film's interfaces are left out.", "known_error": "It usually reads low, and it failed its check on films. For about 55 bulk oxide glasses at room temperature, it gave a median 0.8 of the measured value, and 0.65 to 1.1 for eight in ten. About a quarter of those were measured as diffusivities, which we multiplied by our own heat capacities. For 19 oxide and nitride films the median was 0.8 too, but that range was 0.5 to 1.6, and it predicted the changes between one laboratory's films no better than assuming none. In–Zn and In–Ga–Zn oxides read 0.45 to 0.75, and no oxide of Hf or Zr could be checked. Other temperatures are nearly unchecked, and the cold values can be much lower still, as Si₃N₄'s was at 100 K.", "at_300_k_w_per_m_k": 0.885, "along_x_y_and_z_at_300_k_w_per_m_k": [0.847, 0.914, 0.895], "by_temperature_w_per_m_k": {"100 K": 0.409, "150 K": 0.588, "200 K": 0.721, "250 K": 0.817, "300 K": 0.885, "400 K": 0.972, "500 K": 1.02, "600 K": 1.05}}, "dielectric_response": {"method": "Perturbation theory in r²SCAN+rVV10 by our DFT code, on a shifted 2×2×2 mesh, with the ions' part from the harmonic modes at Γ. One soft mode can dominate that part in a cell.", "known_error": "These weren't themselves checked against measurements. In 356 oxide cells both constants were a median 2% above those of a method in VASP, whose static constant erred by about 25% against measured oxides. That one was 1.6 to 1.8 times too high for five of nine films with much La or Zr, and only 0.4 to 0.6 of the four highest measured constants, those of Nb₂O₅, SrTa₂O₆, LaLuO₃ and a bismuth borate.", "electronic_dielectric_constant": 4.64, "static_dielectric_constant": 22.9, "mean_born_charges_e": {"O": -2.51, "Ta": 5.76, "Ti": 5.05, "Y": 4.17, "Zr": 5.34}}, "run_times": ["r²SCAN+rVV10 relaxation, perturbation theory with a field and Allen–Feldman sums in our DFT code (98 atoms): 519 s on 16 vCPUs (AMD EPYC)."]}